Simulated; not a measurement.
{"formula": "Cr2Pt9Ge", "space_group": "P4/mmm", "property": "Bader charges", "method": {"name": "r²SCAN, with Bader's analysis of the density", "program": "our DFT code", "known_error": "In our tests on over 100 crystals, our DFT code's and VASP's mean charges of an element differed by 0.01 e in the median, and by about 0.3 e at most, in perchlorates, where our DFT code's match a calculation with all the electrons."}, "notes": ["Sites are numbered by element in the order of the structure's list, and are given only where an element's atoms differ by 0.05 e or more.", "A Bader charge is not an oxidation state: in a salt it's usually smaller, and in an alloy it also counts how the atoms share the space.", "Our own script averages the atoms' charges, and gives any maximum of the density on a bond between two like atoms of a non-metal or metalloid to those atoms.", "Electrons between the atoms, as in an electride, count as an atom's unless the density has a maximum there.", "The values leave out spin–orbit coupling.", "The remaining notes are on the crystal's structure and ground state.", "r²SCAN puts the magnetic metals Cr, Fe and Co too low in energy beside many of their compounds, so one that has been made can seem unstable, most of all where that element is among its competing phases.", "r²SCAN can give a metal moments that are too large, or that the real one lacks, and can choose the wrong order."], "caution": "The crystal's structure or ground state is in some doubt; see the notes after the results.", "structure": {"cell": {"a": 3.908, "c": 11.739}, "sites": [["Cr", "2g", 0, 0, 0.3374], ["Pt", "1c", 0.5, 0.5, 0], ["Pt", "2e", 0, 0.5, 0.5], ["Pt", "2h", 0.5, 0.5, 0.3333], ["Pt", "4i", 0, 0.5, 0.1685], ["Ge", "1a", 0, 0, 0]], "relaxed_in": "r²SCAN", "starting_structure": "a calculated one from the Alexandria database"}, "values": {"mean_charges_e": {"Cr": 1.19, "Pt": -0.35, "Ge": 0.8}, "charges_of_unlike_sites_e": {"Pt1": -0.3, "Pt2": -0.41, "Pt3": -0.38, "Pt4": -0.32}, "mean_basin_volumes_Å3": {"Cr": 9.5, "Pt": 16.5, "Ge": 11.9}}, "ground_state": {"method": "r²SCAN", "program": "our DFT code", "energy_above_hull_meV_per_atom": 40, "magnetic_order": "ferromagnetic", "kind_of_order_is_decided_in_this_method": false}, "notes_on_the_results": {"notes": ["The remaining notes are on the crystal's structure and ground state.", "The magnetic order is undecided, since the lowest states are too close to rank with confidence."]}, "run_times": {"this_property": ["Our DFT code, r²SCAN single point with Bader charges (12 atoms, 648 k-points, spin-polarised): 41 s on 16 vCPUs (AMD EPYC)."]}}